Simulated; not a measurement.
{"formula": "Ba2SrSeO6", "space_group": "Fm-3m", "property": "orbital make-up of the electronic states", "method": {"name": "r²SCAN, with Löwdin's projections of the states", "program": "our DFT code", "known_error": "In our tests on 61 crystals, our DFT code and VASP agreed within 0.05 eV on a centre and 1 point on a share nine times in ten, but another choice of orbitals often changes a share by 10 to 60% of itself, and typically moves a centre by 0.1 eV, or by 0.3 for an early metal's d and 0.7 for a metal's p."}, "notes": ["Our DFT code projects the states on free atoms' orbitals, made orthogonal by Löwdin's method, and our own script averages over energy, so counts and shares are approximate.", "A shell's centre is the mean energy of the middle 80% of its filled states, over all its element's atoms, and its marks are the means around their 10% and 90% points. Its count includes its share of the bonds, so a formally empty shell has one too.", "What a shell has below the lowest energy that is counted, as in the 2s bands of N, O and F, is left out, so its count can be short.", "Energies are from the valence-band top, and states are counted down to −12 eV, or −17 for Ba 5p. A shell may have gaps between its marks, so its centre is a mean and needn't be a level. Weight in a distant band can pull a mark far out, and the centre too.", "The shares of the highest filled and the lowest empty state are means over any states that are degenerate with them. Those within 0.3 eV can differ, since a flatter band nearby can outweigh that state.", "The empty d shells of Ba and Sr are projected on for the shares, and not for the counts.", "The d shells of Ba and Sr are wide enough to take in part of the neighbours' states, so their weight in the filled states can be too high.", "These states are calculated without spin–orbit coupling, which would split Ba 5p and Se 4p.", "The remaining notes are on the crystal's structure and ground state.", "The gap in r²SCAN is typically 20 to 30% too narrow, by our tests."], "caution": "Some of these results are doubtful; see the notes after them.", "structure": {"cell": {"a": 8.379}, "sites": [["Ba", "8c", 0.25, 0.25, 0.25], ["Sr", "4a", 0, 0, 0], ["Se", "4b", 0.5, 0.5, 0.5], ["O", "24e", 0.2838, 0, 0]], "relaxed_in": "r²SCAN", "starting_structure": "a calculated one from the Materials Project"}, "values": {"filled_shells": {"Ba 5p": {"electrons_per_atom": 5.9, "centre_eV": -10.99, "lower_mark_eV": -11.3, "upper_mark_eV": -10.4}, "Se 4p": {"electrons_per_atom": 1.3, "centre_eV": -5.67, "lower_mark_eV": -6.0, "upper_mark_eV": -5.4}, "O 2p": {"electrons_per_atom": 5.1, "centre_eV": -1.96, "lower_mark_eV": -5.3, "upper_mark_eV": -0.4}}, "shares_within_0.3_eV_of_the_valence_band_top_percent": {"O 2p": 96, "Ba 5d": 2, "the rest": 1}, "shares_within_0.3_eV_of_the_conduction_band_bottom_percent": {"O 2p": 46, "Sr 4d": 5, "Ba 5d": 2, "the rest": 48}, "shares_of_the_highest_filled_state_percent": {"O 2p": 99, "the rest": 1}, "shares_of_the_lowest_empty_state_percent": {"O 2p": 42, "the rest": 58}}, "ground_state": {"method": "r²SCAN", "program": "our DFT code", "energy_above_hull_meV_per_atom": 0, "magnetic_order": "none"}, "notes_on_the_results": {"notes": ["The highest energy at which Ba 5p holds most of the states is −10.73 eV, and the next band begins 0.10 eV above that.", "The rest of the states lies in shells that aren't named, such as most elements' outer s, or in no orbital, as between the atoms. At the conduction-band bottom it is so large that the named shells are a poor description. Most metals' empty p shells aren't projected on, so their neighbours' counts and shares take in part of that weight."]}, "run_times": {"this_property": ["Our DFT code, r²SCAN single point with density of states, 2 runs (10 atoms, 5×5×5 k-mesh, 12×12×12 k-mesh for the density of states): 6 s each on 16 vCPUs (AMD EPYC).", "Of these, the runs added for the analysis of the shells (methods run: r²SCAN) used 96 vCPU-seconds.", "Of these, the runs added for the analysis of the band edges (methods run: r²SCAN) used 96 vCPU-seconds.", "A calculation may also rest on runs that weren't added for it."]}}